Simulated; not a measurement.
{"formula": "PdV3S6", "space_group": "P-1", "property": "magnetic moments under pressure", "method": {"name": "r²SCAN, from cells of slightly less and more volume with the shape and atoms relaxed, at 0 K", "program": "dft", "known_error": "In our tests of r²SCAN on three strongly magnetic metals, the net moment's fall with pressure was within 12% of the measured one in two of them, but three times too small in YFe₂, and in 29 crystals whose d ln m/d ln V was 1 or more, another meta-GGA found no magnetic order in half, and typically differed by a factor of two in the rest."}, "notes": ["The remaining notes are on the crystal's structure and ground state.", "Without a U, r²SCAN can turn an insulating sulfide or selenide with moments into a metal, as r²SCAN did GaV₄S₈ in our tests, though most such metals had no gap in HSE06 either.", "r²SCAN can give a metal moments that are too large, or that the real one lacks, and can choose the wrong order."], "caution": "The crystal's structure or ground state is in some doubt; see the notes after the results.", "values": {"log_moment_slope_with_log_volume": 0.92, "hydrostatic_bulk_modulus_GPa": 61.6}, "structure": {"cell": {"a": 5.839, "b": 5.797, "c": 6.628, "alpha": 89.98, "beta": 114.78, "gamma": 118.59}, "sites": [["Pd", "1a", 0, 0, 0], ["V", "1g", 0, 0.5, 0.5], ["V", "2i", 0.3654, 0.1978, 0.5217], ["S", "2i", 0.1423, 0.9038, 0.7308], ["S", "2i", 0.1765, 0.7614, 0.2615], ["S", "2i", 0.4845, 0.5776, 0.7453]], "relaxed_in": "r²SCAN", "starting_structure": "a calculated one from the Alexandria database"}, "ground_state": {"method": "r²SCAN", "program": "dft", "energy_above_hull_meV_per_atom": 67, "magnetic_order": "antiferromagnetic", "kind_of_order_is_decided_in_this_method": false}, "notes_on_the_results": {"notes": ["With 2% less and more volume (steps of 0.02 in ln V), and the shape and atoms relaxed, in the same magnetic order, the pressure changes by +1.31 and −1.15 GPa, which is a bulk modulus of 61.6 GPa. Each 1% of volume changes a by 0.28%, b by 0.25% and c by 0.17%, and the angles too.", "The integral of the spin density's size, which is 0.53 μB per atom, changes by −1.99% when squeezed and by +1.70% when stretched, so d ln m/d ln V is 0.92.", "The remaining notes are on the crystal's structure and ground state.", "The magnetic order is undecided, since the lowest states are too close to rank with confidence.", "Against the structure on which the magnetic orders were first compared, the lowest one's relaxation strains the crystal by up to 2.1% and shifts atoms by up to 0.06 Å."]}, "run_times": {"this_property": ["r²SCAN relaxation in a fixed cell, 11 runs (20 atoms, 288 k-points, spin-polarised): from 2.4 min (4 steps) to 6.7 min (6 steps) on 16 vCPUs, summing to 48 min."]}}